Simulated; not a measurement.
{"formula": "Ge3N4", "space_group": "P6_3/m", "property": "point defect", "of": {"defect": "Ga on Ge's site"}, "method": {"name": "HSE06 supercell at one k-point, with the atoms held where r²SCAN left them after a search in PBEsol, and corrected for its size", "program": "VASP 6.6.1, with our DFT code for the band gap and the permittivities, and pydefect 0.10.1 for the correction", "known_error": "Only two deep acceptors' levels were checked, which were 0.06 and 0.13 eV deeper than measured; it binds localised holes less deeply than our study in r²SCAN, by up to 2 eV in the widest gaps."}, "notes": ["Charges from +1 to −1 were calculated, in a supercell of 84 atoms whose images lie 10.1 Å apart. There, at one mean-value k-point, away from Γ, VASP relaxed seven defect structures with PBEsol, and then, with r²SCAN, the best at each charge that the defect held. A relaxation stops, often at its first step in the second functional, once it is predicted to gain under 4 meV more in the first or 8 meV in the second, and that gain is counted. One that runs out of steps may have up to 50 meV left. The size correction (after Kumagai and Oba) uses a static permittivity of 9.2 to 9.4 by axis.", "Each charge's spin was chosen in PBEsol, at a k-point that splits degenerate levels, so a higher one may be the true one. Only the nearest neighbours are listed, so longer bonds may be left out.", "The remaining notes are on the crystal's structure and ground state.", "The gap in r²SCAN is typically 20 to 30% too narrow, by our tests."], "caution": "Some of these results are doubtful; see the notes after them.", "values": {"host_band_gap_eV": 3.7, "stable_charges": null, "transition_levels": [{"charges": "+1/0", "above_valence_band_eV": null, "below_conduction_band_eV": null}, {"charges": "0/-1", "above_valence_band_eV": 0.84, "below_conduction_band_eV": 2.86}]}, "structure": {"cell": {"a": 8.044, "c": 3.08}, "sites": [["Ge", "6h", 0.1714, 0.4063, 0.25], ["N", "2c", "1/3", "2/3", 0.25], ["N", "6h", 0.3306, 0.3028, 0.25]], "relaxed_in": "r²SCAN", "starting_structure": "a calculated one from the Materials Project"}, "ground_state": {"method": "r²SCAN", "program": "our DFT code", "energy_above_hull_meV_per_atom": 0, "magnetic_order": "none"}, "notes_on_the_results": {"notes": ["VASP then ran HSE06 on four of the defect's structures and on the perfect cell, with the atoms held. Those are the states that were stable in r²SCAN or might become so, and the hybrid hasn't tested any other charge. The valence-band top is the perfect cell's highest level, moved by r²SCAN's step from its k-point to the true top, and the gap of 3.7 eV is HSE06's by our DFT code.", "A carrier is widely spread in the hybrid. In so small a cell its exchange with itself and the size correction then make its level too deep, so that isn't settled.", "As the Fermi level rises through the gap, the defect's charge seems to go from +1 to 0, then −1. (+1/0) isn't settled, and came out 0.05 eV above the valence-band top and 3.65 eV below the conduction-band bottom. (0/−1) lies 0.84 eV above the valence-band top and 2.86 eV below the conduction-band bottom.", "Counting from the valence-band top, the study from r²SCAN's energies, in the same gap, has (0/−1) at 1.01 eV. That study's energy at a charge of 0 isn't plain r²SCAN's, whose self-interaction tends to spread a carrier. The trapped hole's energy is taken from its orbital, as calculated in the same structure without that carrier.", "At a charge of −1, it has 4 N at 1.88 Å, where Ge had 4 N at 1.84 Å. At a charge of 0, with one unpaired electron and 62% of the atoms' spin on one N, it has 4 N at 1.86 to 1.95 Å, where Ge had 4 N at 1.84 Å. At a charge of +1, with two unpaired electrons and 45% of the atoms' spin on two N, it has 4 N at 1.86 to 1.93 Å, where Ge had 4 N at 1.84 Å.", "At a charge of +1 a carrier has a wide orbital, which in so small a cell gains up to 0.13 eV too much by exchange with itself, so it may be bound that much less. With self-interaction taken out, the study in r²SCAN traps a hole 1.01 eV from the valence-band top, at a charge of 0. Methods can differ by half an eV or more on such a carrier, even on one structure.", "No starting structure put a second hole into the first one's distortion, so a state with two may lie lower than any here, which would deepen its level or add one.", "HSE06 often makes so wide a gap too narrow, by a few tenths of an eV or, in the widest, by over 2 eV, so levels may lie further from one edge or both than is given, and one just inside the true gap may be missed."]}, "run_times": {"this_property": ["Our DFT code, r²SCAN single point (14 atoms, 72 k-points): 7 s on 4 vCPUs (AMD EPYC).", "Our DFT code, HSE06 single point (14 atoms, 72 k-points): 19 s on 16 vCPUs (AMD EPYC).", "Our DFT code, r²SCAN single point with band energies (14 atoms, 160 k-points, bands at 4 k-points): 11 s on 4 vCPUs (AMD EPYC).", "Our DFT code, r²SCAN DFPT Γ-point phonons, permittivity and Born charges with their ground state (14 atoms, 144 k-points, further k-points of its own for the field's response): 40 s on 16 vCPUs (AMD EPYC).", "pydefect, finite-size charge corrections, 12 runs: 2 to 3 s each on 4 vCPUs (AMD EPYC), summing to 26 s.", "Its runs, timed or not, include those on the perfect crystal, and the semilocal search for the defect's structures."]}}